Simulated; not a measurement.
{"formula": "C6H12CuN2O8", "space_group": "Fdd2", "property": "refractive index and optical absorption", "method": {"name": "r²SCAN+rVV10 by independent particles, moved to HSE06's gap, without excitons, local fields, phonons or spin–orbit coupling", "program": "dft", "known_error": "We have no test on magnets, and in our tests on 54 other crystals with direct gaps over 1.2 eV, it missed the refractive index measured below the gap by 3% on average."}, "notes": ["The onsets share the error of HSE06's gap. In our tests on nine magnetic oxides of copper, HSE06's gap was always wider than the measured one, by 1.4 eV on average.", "The remaining notes are on the crystal's structure and ground state.", "r²SCAN binds monovalent Cu in oxides too weakly against divalent Cu and the metal, by about 0.1 eV for each Cu atom in our test against measurement. So it makes Cu₂O unstable against CuO and Cu, though the real one is stable.", "Without a U, the gap in r²SCAN+rVV10 of a compound with moments on an open d shell can be several times too narrow.", "r²SCAN+rVV10 can choose the wrong magnetic order, or give one to a crystal that really has none."], "caution": "Some of these results are doubtful; see the notes after them.", "structure": {"cell": {"a": 13.39, "b": 16.293, "c": 9.045}, "sites": [["N", "16b", 0.0702, 0.1015, 0], ["H", "16b", -0.005, 0.0889, 0.0068], ["H", "16b", 0.0495, 0.2946, 0.9872], ["H", "16b", 0.0677, 0.2566, 0.4984], ["H", "16b", 0.0831, 0.1343, 0.9025], ["H", "16b", 0.0905, 0.1355, 0.0921], ["H", "16b", 0.1072, 0.0457, 1.0018], ["Cu", "8a", 0, 0, 0.4944], ["C", "16b", 0.0318, 0.1968, 0.4949], ["C", "16b", 0.0526, 0.1525, 0.6392], ["C", "16b", 0.0619, 0.1513, 0.3567], ["O", "16b", 0.037, 0.0758, 0.6506], ["O", "16b", 0.0365, 0.0773, 0.3383], ["O", "16b", 0.0826, 0.1946, 0.7462], ["O", "16b", 0.1112, 0.1894, 0.2592]], "relaxed_in": "r²SCAN+rVV10", "starting_structure": "a measured one from the Crystallography Open Database"}, "values": {"refractive_index_at_long_wavelengths": 1.6, "electronic_permittivity": 2.55, "refractive_index_at_589_nm": 1.61, "refractive_index_at_589_nm_by_polarisation": {"along a": 1.52, "along b": 1.69, "along c": 1.62}, "birefringence_at_long_wavelengths": 0.156, "birefringence_at_589_nm": 0.166, "abbe_number": 53, "onset_of_direct_absorption_at_1_per_μm_eV": 4.53, "onset_above_band_gap_eV": 0.07, "onset_of_direct_absorption_at_10_per_μm_eV": 4.63, "direct_absorption_at_589_nm_per_μm": 0, "efficiency_of_an_ideal_solar_cell_0.5_μm_thick_by_direct_absorption_percent": 0.0}, "ground_state": {"method": "r²SCAN+rVV10", "program": "dft", "energy_above_hull_meV_per_atom": 82, "magnetic_order": "ferromagnetic", "kind_of_order_is_decided_in_this_method": false}, "notes_on_the_results": {"notes": ["Every transition is moved up by 2.77 eV, which makes the least direct gap 4.53 eV, as in HSE06. The band gap in HSE06 is 4.46 eV, and without a phonon or the flip of a spin nothing is absorbed between the two.", "The transition across r²SCAN+rVV10's least direct gap, at Γ, is weak: its Kane energy 2|p|²/m is 0.09 eV, as a mean over polarisations (0.08 along a, 0.18 along b and 0.00 along c). That is summed over the 2 transitions within about 0.03 eV of the lowest. The first transition at that point whose mean Kane energy is 1 eV or more lies 1.72 eV higher.", "The polarisations' onsets lie close together: their spread, from where one reaches 1 per μm to where all do, is 0.04 eV.", "Up to 12 eV, the mean ε₂, smoothed by 0.1 eV, has peaks of 0.44 at 4.7 eV, 2.0 at 6.3 eV, 1.6 at 8.6 eV and 2.7 at 10.0 eV.", "The shift exceeds the gap that it corrects, so the strength of the absorption near the edge is uncertain. Where that absorption is strong, the index is uncertain too, even at long wavelengths. In a magnet one shift for all transitions is crude, and those within an ion's own shell, which colour many such crystals, are missing. Local fields, which are strong in a molecule or a molecular ion, would lower the index most along its bonds, and can halve the birefringence, though they hardly changed a carbonate's.", "The remaining notes are on the crystal's structure and ground state.", "The magnetic order is undecided, since the lowest states are too close to rank with confidence."]}, "run_times": {"this_property": ["HSE06 single point with band energies (58 atoms, 3×3×3 k-mesh, bands at 4 k-points, spin-polarised): 2.0 min on 16 vCPUs (AMD EPYC).", "r²SCAN+rVV10 single point with independent-particle optics (58 atoms, 128 k-points, 64-point k-mesh for the optics, 242 bands, k·p interpolation between the k-points, spin-polarised): 2.7 min on 16 vCPUs (AMD EPYC).", "r²SCAN+rVV10 single point with independent-particle optics (58 atoms, 128 k-points, 1 k-point for the optics, 73 empty bands, spin-polarised): 2.5 min on 16 vCPUs (AMD EPYC).", "Together these used 1.9 vCPU-hours."]}}